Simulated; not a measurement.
{"formula": "SrAg2NpBr8", "space_group": "P-1", "property": "Mössbauer parameters", "of": {"nucleus": "237Np"}, "method": {"name": "r²SCAN", "program": "dft", "known_error": "In our tests its isomer shifts missed 6 measured ones by 6 mm/s on average, of a range of 92."}, "notes": ["The parameters are for atoms at rest. They are calculated with harder PAW data than usual. Velocities are for the γ ray of 59.54 keV. They are calculated without the U, on the structure and in the magnetic order that r²SCAN+U gave. The coupling is eQVzz, for the ground level's tabulated quadrupole moment Q of +3886 mb (Stone, IAEA, INDC(NDS)-0833, 2021).", "The isomer shift is against NpAl₂, from the density at the nucleus by a straight line that is fitted to the measured shifts of 6 sites. So few sites, of which only one is in a metal, make the known error itself unsure. The one of Np(VI) was missed by 16 mm/s when it was left out of the fit. We haven't compared this nucleus's calculated couplings with measured ones.", "Spin–orbit coupling is left out, which can move the gradients at and beside Np. In our tests it moved some heavy elements' by next to nothing, and Bi's in Bi₂Se₃ by over half.", "The gradients are those of the magnetic state, whose order, uneven filling of the orbitals or slight distortion can give a site a gradient or an asymmetry that the structure's symmetry forbids.", "The remaining notes are on the crystal's structure and ground state.", "The ground state's moments on neptunium are the spins alone, without the orbital moments that spin–orbit coupling brings. The real moments on neptunium, and their order, may be quite different, or they may vanish.", "r²SCAN+U can choose the wrong magnetic order, or give one to a crystal that really has none."], "caution": "The crystal's structure or ground state is in some doubt; see the notes after the results.", "values": {"sites": {"Np": {"isomer_shift_mm_per_s": -1, "quadrupole_coupling_mm_per_s": null}}}, "structure": {"cell": {"a": 6.923, "b": 7.122, "c": 8.938, "alpha": 71.75, "beta": 89.33, "gamma": 78.31}, "sites": [["Ag", "2i", 0.4898, 0.3209, 0.1874], ["Sr", "1a", 0, 0, 0], ["Np", "1b", 0, 0, 0.5], ["Br", "2i", 0.0898, 0.2608, 0.2075], ["Br", "2i", 0.1262, 0.2225, 0.6699], ["Br", "2i", 0.372, 0.7632, 0.5217], ["Br", "2i", 0.4104, 0.7431, 0.0799]], "relaxed_in": "r²SCAN+U (U = 1 eV on Np)", "starting_structure": "a calculated one from the Alexandria database"}, "ground_state": {"method": "r²SCAN+U", "program": "dft", "energy_above_hull_meV_per_atom": 28, "magnetic_order": "antiferromagnetic", "kind_of_order_is_decided_in_this_method": false}, "notes_on_the_results": {"notes": ["At Np the calculation gives a quadrupole coupling eQVzz of +22.96 mm/s, from Vzz = +11.7 at 89° to its shortest bond (to Br) and η = 0.64, with Vzz in 10²¹ V/m².", "No quadrupole coupling is given as a value, since the f shell may be partly filled, and this calculation can't be relied on for which of its orbitals are filled.", "No hyperfine field is given, since at Np it usually comes mostly from the 5f electrons' orbital moment, which needs spin–orbit coupling.", "The remaining notes are on the crystal's structure and ground state.", "The magnetic order is undecided, since the lowest states are too close to rank with confidence.", "The electrons with a U may settle in several states, and this is the lowest that a search found in this cell."]}, "run_times": {"this_property": ["r²SCAN single point, 2 runs (24 atoms, spin-polarised): 42 s (12 k-points) and 2.7 min (60 k-points) on 16 vCPUs (Intel Xeon).", "r²SCAN single point with electric field gradients (24 atoms, 60 k-points, spin-polarised, 800 eV cutoff): 10 min on 16 vCPUs (AMD EPYC).", "Together these used 3.6 vCPU-hours."]}}